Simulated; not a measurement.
{"formula": "K3MoF6", "space_group": "Fm-3m", "property": "relaxed structure and formation energy", "method": {"name": "r²SCAN+U (U = 2.7 eV on Mo)", "program": "dft", "known_error": "On oxides and halides with a U in our tests, it missed measured formation enthalpies by 0.03 eV per atom and volumes by 1% on average."}, "notes": ["A learned potential took the relaxation's first steps, and DFT finished it. No distortion of lower symmetry was looked for, except any that an order of spins or orbitals brings, so the crystal may be unstable against one.", "The hull is built from a list of measured and predicted phases of these elements, in the same method. Most of those were relaxed by a learned potential and then loosely by DFT, which in a few left the potential's cell as it was.", "The energies of the metals with a U, and of O₂, F₂ and Cl₂, each have a shift that is fitted to measured formation enthalpies.", "In our tests on fluorides of Cr and Co, the method favoured the metal's higher valence by about 0.2 eV per metal atom, which bears on the energy above the hull.", "A label such as K1 counts that element's sites, in the structure's order.", "The formation energy is relative to bcc K, Mo's fitted energy and F₂'s fitted energy.", "A real form can lie above another if it is made at high pressure or temperature. DFT can also misrank two forms, as r²SCAN puts rutile above anatase, and hcp Co above bcc.", "The gap in r²SCAN+U may be too narrow, but a U on Mo or W can also open a gap in a crystal that is really a metal.", "r²SCAN+U can choose the wrong magnetic order, or give one to a crystal that really has none."], "caution": "Some of these results are doubtful; see the notes after them.", "structure": {"cell": {"a": 9.022}, "sites": [["K", "4a", 0, 0, 0], ["K", "8c", 0.25, 0.25, 0.25], ["Mo", "4b", 0.5, 0.5, 0.5], ["F", "24e", 0.2725, 0, 0]], "relaxed_in": "r²SCAN+U (U = 2.7 eV on Mo)", "before_relaxation": {"source": "a calculated one from the Materials Project", "space_group": "Fm-3m", "cell": {"a": 8.993}, "sites": [["K", "4a", 0, 0, 0], ["K", "8c", 0.25, 0.25, 0.25], ["Mo", "4b", 0.5, 0.5, 0.5], ["F", "24e", 0.2725, 0, 0]]}}, "values": {"formation_energy_eV_per_atom": -2.948, "band_gap_eV": 3.57, "gap_is_direct": false, "least_direct_gap_eV": 3.7, "density_g_per_cm3": 2.96, "volume_Å3_per_atom": 18.36, "magnetic_order": "ferromagnetic", "kind_of_order_is_decided_in_this_method": false, "net_moment_μB_per_formula_unit": 3.0, "dimensions_of_bonding": 3, "is_polar": false, "nearest_neighbours_Å": {"Mo–F": 2.05, "K–F": 2.46}, "neighbours": {"K1": "6 F at 2.46 Å [KF₆ octahedron]", "K2": "12 F at 3.20 Å [KF₁₂ cuboctahedron]", "Mo": "6 F at 2.05 Å [MoF₆ octahedron]", "F": "1 Mo at 2.05 Å and 5 K (1 at 2.46 and 4 at 3.20 Å)"}, "shortest_distances_of_other_pairs_Å": {"K–K": 3.91, "K–Mo": 3.91}, "lowest_mixture_of_other_formulas": [{"formula": "K2MoF5", "space_group": "Immm", "share_of_atoms": 0.8, "formation_energy_eV_per_atom": -2.97, "structure_is_from": "Alexandria"}, {"formula": "KF", "space_group": "Fm-3m", "share_of_atoms": 0.2, "formation_energy_eV_per_atom": -2.939, "structure_is_from": "the Materials Project"}], "energy_above_that_mixture_meV_per_atom": 16}, "measured": ["Measured: density 3.23 g/cm³ ((NH4)3FeF6 type)."], "notes_on_the_results": {"notes": ["Another state ties with parallel spins, which are shown by convention.", "The lowest orders that were compared lie within 1 meV per magnetic atom of each other, so in this method the crystal would order only below about 10 K, if at all, unless other pairs of spins couple more strongly.", "The crystal lies 42 meV per atom above another structure of this formula, one from Alexandria in space group R-3. That structure has a formation energy of −2.990 eV per atom and 19.0 Å³ per atom, and is listed with 20 atoms in its primitive cell. On its own mesh of k-points, that structure's gap is 4.0 eV in r²SCAN+U (a full calculation may find another magnetic order, and a gap that differs by about 1 eV).", "The relaxed crystal is itself among the listed phases, one from the Materials Project, and the Materials Project or the COD lists a sample in its space group.", "The magnetic order is undecided, since the lowest states are too close to rank with confidence.", "The gap depends on the order: in r²SCAN+U and on the same k-points, another state, with opposed spins and no net moment, has a gap that is 0.08 eV wider.", "Occupations of the d shells' natural orbitals, out of 1 for each spin, with U = 2.7 eV on Mo: Mo, majority 0.99 × 3, 0.23 × 2 and minority 0.21 × 2, 0.10 × 3.", "The band gap is indirect, from W to Γ. Both edges of the gap belong to the majority spin. The least direct gap within one spin lies at Γ."]}, "run_times": {"relaxation_and_ground_state": ["r²SCAN+U single point, 6 runs: from 6 s (10 atoms, 4×4×4 k-mesh, spin-polarised) to 24 s (20 atoms, 32 k-points, spin-polarised, light settings) on 4 vCPUs, summing to 69 s.", "r²SCAN+U single point (20 atoms, 108 k-points, spin-polarised): 7 s on 16 vCPUs (AMD EPYC).", "r²SCAN+U relaxation (10 atoms, 4×4×4 k-mesh, spin-polarised, 4 steps): 16 s on 4 vCPUs (AMD EPYC).", "r²SCAN+U single point with band energies, 2 runs (10 atoms, 6×6×6 k-mesh, spin-polarised): 17 s (bands at 13 k-points) and 29 s (bands at 33 k-points) on 4 vCPUs.", "Together these used 11 vCPU-minutes."]}}